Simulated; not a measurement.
{"series": "The size of Sc on a site of Ti in metals", "what_changes": "the host", "about": "These values are gathered from the members' own records, and the series may have further members that aren't given here. A pair of members is compared in the methods that have both. The methods disagree on it if two put it in opposite orders, each by more than any stated margin, and it's otherwise too close to tell if one is within that margin. Signs are counted likewise. A percentage is null where the mean size is within the margin. Agreement between methods doesn't show that they're right.", "quantities": [{"quantity": "the relaxation volume, in Å³", "methods_and_checks": ["Plane-wave PAW DFT, from supercells' stresses, with each method on its own lattice. On about 4×4×4 k-points the main method (PBEsol, or RPBE in Fe, Co and Ni) missed 63 measured volumes of solutes and vacancies in elemental metals by just over 25% of their mean size on average, with every clear sign right, which narrowly fails a mark that was set beforehand. It was worst in iron and for both vacancies that were checked, whose contractions came out about twice the measured ones. No compound was checked. The series' departures from straight lines depend on the k-mesh, and are unsure."], "members": [{"member": "C54 TiSi2", "PBEsol": 6.3, "r²SCAN": 6.9, "RPBE": 6.9}, {"member": "rock-salt TiC", "PBEsol": 4.0, "r²SCAN": 4.3, "RPBE": 4.4}, {"member": "rock-salt TiN", "PBEsol": 3.0, "r²SCAN": 3.1, "RPBE": 3.3}], "agreement": {"margin": 0.7, "all methods": {"on_each_member's_sign": {"agree": 3, "disagree": 0}, "on_each_pair's_order": {"agree": 3, "disagree": 0}}, "r²SCAN against PBEsol": {"on_each_member's_sign": {"agree": 3, "disagree": 0}, "on_each_pair's_order": {"agree": 3, "disagree": 0}, "mean_difference": 0.333, "mean_absolute_difference_as_percent_of_the_mean_size": 7.5, "mean_absolute_difference_in_changes_between_members_as_percent_of_their_mean_size": 15.2}, "RPBE against PBEsol": {"on_each_member's_sign": {"agree": 3, "disagree": 0}, "on_each_pair's_order": {"agree": 3, "disagree": 0}, "mean_difference": 0.433, "mean_absolute_difference_as_percent_of_the_mean_size": 9.8, "mean_absolute_difference_in_changes_between_members_as_percent_of_their_mean_size": 9.1}}}]}